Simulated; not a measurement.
{"formula": "V5Mn6Si", "space_group": "Cmmm", "property": "magnetic ground state among collinear orders", "method": {"name": "r²SCAN", "program": "dft", "known_error": "On metals of V to Ni other than oxides and halides in our tests, it told rightly whether a magnet has a net moment or is an antiferromagnet in 82 of 96, made strong magnets' net moments 14% too large on average, and gave moments to 13 of 22 that have no magnetic order. Its competing phases and elements may have used any of our builds. Put on one zero, their energies agreed within 0.13 meV per atom in nine of ten, but about one magnetic run in fifty ended in another state."}, "notes": ["The moments are spins alone, and a site's is that within a sphere whose radius is about 0.4 of its atom's shortest bond.", "A label such as V1 counts that element's sites, in the structure's order.", "The polarisation is averaged over about 0.1 eV.", "Moments that are too large can reverse the polarisation's sign, as they do in iron.", "In our tests r²SCAN made most magnetic metals' net moments too large, a few by over half. A weak moment can be several times too large, and even a large one may not be real.", "r²SCAN's large moments on V made several metals' volumes over 5% too large in our tests."], "caution": "Some of these results are doubtful; see the notes after them.", "values": {"magnetic_order": "ferrimagnetic", "kind_of_order_is_decided_in_this_method": true, "net_moment_μB_per_formula_unit": 5.01, "magnetisation_T": 0.37, "site_moments_μB": {"V1": -1.91, "V2": -2.01, "V3": -1.97, "Mn1": 2.83, "Mn2": 2.85, "Si": -0.07}, "spin_polarisation_at_fermi_level_percent": 78, "list_of_orders": [{"order": "the ground state's order (spins opposed in all of the Mn1–V3 pairs at 2.54 Å and all of the Mn2–V2 pairs at 2.57 Å)", "energy_meV_per_magnetic_atom": 0}, {"order": "spins opposed in all of the Mn1–V3 pairs at 2.54 Å and 2/3 of the Mn2–V2 pairs at 2.57 Å", "energy_meV_per_magnetic_atom": 188}, {"order": "no moments", "energy_meV_per_magnetic_atom": 265}]}, "structure": {"cell": {"a": 4.202, "b": 12.614, "c": 5.959}, "sites": [["V", "2a", 0, 0, 0], ["V", "4i", 0, 0.3334, 0], ["V", "4j", 0, 0.3378, 0.5], ["Mn", "4l", 0, 0.5, 0.2469], ["Mn", "8n", 0, 0.1668, 0.2498], ["Si", "2d", 0, 0, 0.5]], "relaxed_in": "r²SCAN", "starting_structure": "a calculated one from the Alexandria database"}, "ground_state": {"method": "r²SCAN", "program": "dft", "energy_above_hull_meV_per_atom": 8}, "notes_on_the_results": {"notes": ["By their coarse meshes of k-points, the list's energies can be several meV off.", "Spins are opposed in all of the Mn1–V3 pairs at 2.54 Å and in all of the Mn1–V1 pairs at 2.57 Å.", "This is the lowest state found from 88 collinear starts. The list's distances and energies, per V or Mn atom, are from rougher runs with fewer k-points, on the structure relaxed from parallel spins. Some spins of a parallel start turned over by themselves, so there is no relaxed parallel state to compare with."]}}